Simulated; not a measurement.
{"formula": "Np2Co2In", "space_group": "P4/mbm", "property": "surface energy and work function", "of": {"face": "(1 1 0)", "terminations": ["Np, with 2 In at 0.88 Å beneath it as cut", "Co, with Np2Co2 at 1.39 Å beneath it as cut"]}, "method": {"name": "r²SCAN on a slab", "program": "dft", "known_error": "In our r²SCAN tests on four faces of Fe and Ni, work functions were 0.25 to 1.0 eV too low, and Fe's mean surface energy matched measurement; other magnets' are untested."}, "notes": ["The slab was started in the crystal's magnetic order, and no other was tried at the face.", "Its f electrons can settle in other orbitals than the crystal's, which isn't checked directly. In our tests that moved a metal's surface energy by about 0.1 J/m², and made an oxide's far too high.", "The surface stress is rough: in our test on one face of a metal, it went from 0.8 to 1.9 N/m with the mesh and the thickness.", "The moments are sizes, for each element's outermost atoms, however deep those lie. Each is within a sphere whose radius is about 0.4 of its atom's shortest bond, so a change in that bond at the face changes the value by that alone.", "The cut breaks 16.6 Np–Co (2.74 to 2.84 Å), 11.0 Co–In (2.96 Å), 11.0 Np–In (3.28 Å) and 2.8 Np–Np (3.59 Å) bonds per nm², for the two new faces together.", "The slab's two sides differ, so its energy and stress are their means, and any pair of numbers is in the order of the terminations.", "The slab is bare and stoichiometric. A learned potential (PET-OMat) chose its cut and starting positions, from which r²SCAN relaxed it, with its middle held. A reconstruction may have been missed, and no other thickness was tried.", "The values leave out spin–orbit coupling.", "The remaining notes are on the crystal's structure and ground state.", "r²SCAN puts the magnetic metals Cr, Fe and Co too low in energy beside many of their compounds, so one that has been made can seem unstable, most of all where that element is among its competing phases.", "A partly filled 5f shell has several states in r²SCAN, and a calculation can end in one that is up to 0.1 eV per atom above the lowest, with another gap and another ranking of the magnetic orders. In our tests, r²SCAN's volumes for metals with moments on uranium, plutonium or americium ran from 6% too small to 15% too large.", "The ground state's moments on neptunium are the spins alone, without the orbital moments that spin–orbit coupling brings. The real moments on neptunium, and their order, may be quite different, and in many such metals they vanish.", "DFT can miss strong correlation in the 5f bands of neptunium, so the real states at the Fermi level may be quite different.", "r²SCAN can give a metal moments that are too large, or that the real one lacks, and can choose the wrong order."], "caution": "Some of these results are doubtful; see the notes after them.", "structure": {"cell": {"a": 7.557, "c": 3.391}, "sites": [["Np", "4g", 0.1678, 0.6678, 0], ["Co", "4h", 0.3694, 0.8694, 0.5], ["In", "2b", 0, 0, 0.5]], "relaxed_in": "r²SCAN", "starting_structure": "a calculated one from the Open Quantum Materials Database", "slab": {"atoms": 20, "thickness_A": 10.7, "surface_cell": {"a": 3.39, "b": 10.69, "gamma": 90.0}}}, "values": {"mean_surface_energy_J_per_m2": 1.37, "work_function_eV": [3.29, 4.12], "mean_tensile_surface_stress_averaged_over_directions_N_per_m": -0.2, "outer_atoms_move_out_from_slab_middle_A": [{"Np": -0.11}, {"Co": -0.8}], "moment_within_spheres_of_topmost_atoms_μB": [{"Np": 3.56, "Co": 1.0}, {"Np": 3.48, "Co": 1.28}], "their_moment_within_spheres_in_the_crystal_μB": [{"Np": 3.44, "Co": 1.25}, {"Np": 3.44, "Co": 1.25}]}, "ground_state": {"method": "r²SCAN", "program": "dft", "energy_above_hull_meV_per_atom": 50, "magnetic_order": "ferrimagnetic"}, "notes_on_the_results": {"notes": ["The final run, on a finer mesh than the relaxation's, leaves forces of up to 0.12 eV/Å, so the moves are rough.", "Another cut of this face gives 1.37 J/m²."]}, "run_times": {"this_property": ["The learned potential PET-OMat, first guess at the structure, which DFT may not use (10 atoms): 11 s on 4 vCPUs (AMD EPYC).", "The learned potential PET-OMat, screening and relaxations of candidate slabs, 3 runs (at most 96 atoms): from 60 s (1 face) to 4.4 min (9 faces) on 16 vCPUs (AMD EPYC), summing to 6.5 min.", "r²SCAN relaxation in a fixed cell, with its SCF unconverged, 3 runs (spin-polarised, cell with vacuum): from 26 min (20 atoms, 55 k-points, 3 steps) to 73 min (50 atoms, 20 k-points) on 16 vCPUs (Intel Xeon), summing to 2.5 h.", "r²SCAN relaxation in a fixed cell, out of memory (50 atoms, 20 k-points, spin-polarised, cell with vacuum): 2 s on 32 vCPUs (Intel Xeon).", "r²SCAN relaxation in a fixed cell, 4 runs (spin-polarised, cell with vacuum): from 47 min (20 atoms, 44 k-points, 7 steps) to 4.7 h (20 atoms, 55 k-points, 12 steps) on 16 vCPUs (Intel Xeon), summing to 9.1 h.", "r²SCAN single point, 2 runs (spin-polarised, cell with vacuum): 32 min (20 atoms, 128 k-points) and 4.7 h (40 atoms, 64 k-points) on 32 vCPUs.", "r²SCAN single point, 5 runs (spin-polarised): from 4.8 min (10 atoms, 1,152 k-points) to 43 min (20 atoms, 96 k-points, cell with vacuum) on 16 vCPUs (Intel Xeon), summing to 1.7 h.", "r²SCAN single point, with its SCF unconverged (40 atoms, 64 k-points, spin-polarised, cell with vacuum): 81 min on 16 vCPUs (Intel Xeon).", "Together these used 403 vCPU-hours.", "These runs were for 5 cuts of its faces together."]}}